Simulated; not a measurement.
{"formula": "CaY3S4", "space_group": "I4/mmm", "property": "Bader charges", "method": {"name": "r²SCAN, with Bader's analysis of the density", "program": "our DFT code", "known_error": "In our tests on over 100 crystals, our DFT code's and VASP's mean charges of an element differed by 0.01 e in the median, and by about 0.3 e at most, in perchlorates, where our DFT code's match a calculation with all the electrons."}, "notes": ["A Bader charge is not an oxidation state: in a salt it's usually smaller, and in an alloy it also counts how the atoms share the space.", "Our own script averages the atoms' charges, and gives any maximum of the density on a bond between two like atoms of a non-metal or metalloid to those atoms.", "Electrons between the atoms, as in an electride, count as an atom's unless the density has a maximum there."], "structure": {"cell": {"a": 5.551, "c": 11.107}, "sites": [["Ca", "2a", 0, 0, 0], ["Y", "2b", 0, 0, 0.5], ["Y", "4d", 0, 0.5, 0.25], ["S", "4c", 0, 0.5, 0], ["S", "4e", 0, 0, 0.2491]], "relaxed_in": "r²SCAN", "starting_structure": "a calculated one from the Alexandria database"}, "values": {"mean_charges_e": {"Ca": 1.42, "Y": 1.76, "S": -1.67}, "mean_basin_volumes_Å3": {"Ca": 12.6, "Y": 15.5, "S": 28.0}}, "ground_state": {"method": "r²SCAN", "program": "our DFT code", "energy_above_hull_meV_per_atom": 12, "magnetic_order": "none"}, "run_times": {"this_property": ["Our DFT code, r²SCAN single point with Bader charges (8 atoms, 600 k-points): 17 s on 4 vCPUs (AMD EPYC)."]}}